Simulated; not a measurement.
{"formula": "NbRuAs", "space_group": "Pnma", "property": "band gap", "method": {"name": "HSE06, without phonons or spin–orbit coupling", "program": "dft", "known_error": "In our tests HSE06 closed several narrow gaps, of up to 0.3 eV, and an optical one of 0.75 eV. A zero can also be false where the real crystal has a lower symmetry."}, "values": {"band_gap_eV": 0.0}, "structure": {"cell": {"a": 6.468, "b": 3.867, "c": 7.345}, "sites": [["Nb", "4c", 0.0245, 0.25, 0.1763], ["Ru", "4c", 0.1434, 0.25, 0.5616], ["As", "4c", 0.2647, 0.25, 0.8765]], "relaxed_in": "r²SCAN", "starting_structure": "a calculated one from the Open Quantum Materials Database"}, "ground_state": {"method": "r²SCAN", "program": "dft", "energy_above_hull_meV_per_atom": 45, "band_gap_eV": 0.0, "magnetic_order": "none"}, "notes_on_the_results": {"notes": ["The valence and conduction bands overlap, by at least 0.43 eV.", "The remaining notes are on the crystal's structure and ground state.", "The crystal lies 45 meV per atom above another structure of this formula, one built by analogy with a form of NbRuSb, in space group F-43m."]}, "run_times": {"this_property": ["HSE06 single point with band energies (12 atoms, 108 k-points, bands at 9 k-points): 50 s on 16 vCPUs (AMD EPYC)."]}}